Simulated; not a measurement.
{"formula": "Pr4Bi3", "space_group": "I-43d", "property": "phonon spectrum", "method": {"name": "harmonic phonons by finite displacements in r²SCAN+rVV10", "program": "Our DFT code for the forces and phonopy 4.13 for the interpolation, with our own scripts for the force constants and sums", "known_error": "In our tests on crystals that r²SCAN makes magnetic metals, the highest optical frequency at Γ, without any longitudinal shift, was typically 4% from the measured one and at worst 19% (12 crystals), but it gave a stable ferromagnet (hcp Co) a large imaginary mode in two programs."}, "notes": ["The force constants are from frozen waves at 3 distinct wavevectors, on a superlattice that is at least 16 Å across.", "The electrons are smeared by 0.15 eV, which weakens any anomaly that comes from the Fermi surface.", "The sums over the modes are given whether or not the crystal survives to each temperature, and leave out anharmonicity, thermal expansion, the electrons' part and the spins' part.", "The sums also lack the part of the 4f electrons that are held in the core.", "The k-points can move a metal's low modes far: in our tests a denser mesh raised one by half in one metal, and made a large imaginary one real in another.", "The spectrum is that of this magnetic state, and weak moments that the real metal lacks could hide an instability.", "An instability that the Fermi surface causes between the calculated wavevectors could be missed, as could a weak one to a uniform strain.", "The Debye temperature is that of a Debye spectrum with the same mean frequency, and can lie far from the usual one, which rests on the sound waves.", "The dispersion's lines are in the reciprocal axes of the conventional cell, and run from Γ up to the wave that doubles the primitive cell. A point with * is interpolated, which is least sure for the lowest branches, and can make a real mode imaginary.", "The vibrations are calculated without spin–orbit coupling, which can shift them with such heavy atoms.", "Our tests of these vibrations against measurement had no crystal with a partly filled 4f shell in the core.", "The remaining notes are on the crystal's structure and ground state.", "Pr is calculated as trivalent, with its 4f electrons held in the core, so their moment and levels are left out. Its PAW file is pslibrary's, regenerated with an added f projector that was set by agreement with VASP.", "The ground state's values with spin–orbit coupling are our DFT code's without it, plus the changes that VASP finds in r²SCAN, since our DFT code can't add it with our PAW files that hold 4f electrons in the core."], "caution": "The crystal's structure or ground state is in some doubt; see the notes after the results.", "values": {"has_imaginary_modes": false, "highest_frequency_cm-1": 127, "optical_frequencies_at_gamma_cm-1": [46, 46, 46, 56, 56, 56, 57, 57, 57, 57, 59, 59, 73, 73, 73, 91, 91, 91, 91, 97, 97, 102, 102, 102, 107, 107, 110, 117, 117, 117, 120, 120, 120, 123, 123, 123, 125, 125, 125], "frequencies_at_zone_boundary_cm-1": {"N": [36, 36, 42, 42, 52, 52, 57, 57, 58, 58, 59, 59, 65, 65, 69, 69, 72, 72, 86, 86, 87, 87, 90, 90, 93, 93, 102, 102, 106, 106, 115, 115, 118, 118, 121, 121, 123, 123, 126, 126, 127, 127], "H": [45, 45, 45, 45, 45, 45, 45, 45, 45, 45, 45, 45, 70, 70, 70, 70, 70, 70, 94, 94, 94, 94, 94, 94, 102, 102, 102, 102, 102, 102, 118, 118, 118, 118, 122, 122, 122, 122, 122, 122, 122, 122]}, "dispersion_cm-1": {"(ζ, 0, 0)": {"ζ = 0": [0, 0, 0, 46, 46, 46, 56, 56, 56, 57, 57, 57, 57, 59, 59, 73, 73, 73, 91, 91, 91, 91, 97, 97, 102, 102, 102, 107, 107, 110, 117, 117, 117, 120, 120, 120, 123, 123, 123, 125, 125, 125], "ζ = 1/2*": [27, 27, 45, 45, 48, 50, 53, 54, 54, 55, 57, 60, 60, 63, 69, 70, 70, 70, 84, 88, 89, 89, 93, 96, 101, 102, 103, 103, 106, 111, 114, 114, 118, 118, 119, 123, 123, 123, 124, 125, 126, 126], "ζ = 1": [45, 45, 45, 45, 45, 45, 45, 45, 45, 45, 45, 45, 70, 70, 70, 70, 70, 70, 94, 94, 94, 94, 94, 94, 102, 102, 102, 102, 102, 102, 118, 118, 118, 118, 122, 122, 122, 122, 122, 122, 122, 122]}, "(ζ, ζ, 0)": {"ζ = 0": [0, 0, 0, 46, 46, 46, 56, 56, 56, 57, 57, 57, 57, 59, 59, 73, 73, 73, 91, 91, 91, 91, 97, 97, 102, 102, 102, 107, 107, 110, 117, 117, 117, 120, 120, 120, 123, 123, 123, 125, 125, 125], "ζ = 1/4*": [20, 25, 38, 44, 44, 50, 52, 54, 56, 58, 58, 59, 61, 65, 67, 68, 71, 72, 86, 88, 89, 92, 93, 95, 99, 100, 103, 103, 107, 108, 115, 116, 118, 119, 121, 121, 122, 123, 125, 126, 126, 127], "ζ = 1/2": [36, 36, 42, 42, 52, 52, 57, 57, 58, 58, 59, 59, 65, 65, 69, 69, 72, 72, 86, 86, 87, 87, 90, 90, 93, 93, 102, 102, 106, 106, 115, 115, 118, 118, 121, 121, 123, 123, 126, 126, 127, 127]}, "(ζ, ζ, ζ)": {"ζ = 0": [0, 0, 0, 46, 46, 46, 56, 56, 56, 57, 57, 57, 57, 59, 59, 73, 73, 73, 91, 91, 91, 91, 97, 97, 102, 102, 102, 107, 107, 110, 117, 117, 117, 120, 120, 120, 123, 123, 123, 125, 125, 125], "ζ = 1/2*": [37, 37, 50, 50, 56, 56, 56, 56, 59, 59, 59, 59, 61, 61, 77, 77, 77, 77, 87, 87, 88, 88, 88, 88, 89, 89, 95, 95, 95, 95, 118, 118, 118, 118, 123, 123, 126, 126, 126, 126, 127, 127], "ζ = 1": [45, 45, 45, 45, 45, 45, 45, 45, 45, 45, 45, 45, 70, 70, 70, 70, 70, 70, 94, 94, 94, 94, 94, 94, 102, 102, 102, 102, 102, 102, 118, 118, 118, 118, 122, 122, 122, 122, 122, 122, 122, 122]}}, "density_of_states": {"bin_width_cm-1": 10, "percent_of_modes": [0, 0, 1, 3, 8, 15, 10, 6, 9, 12, 8, 10, 19]}, "mean_frequency_cm-1": 86, "mean_frequency_by_element_cm-1": {"Pr": 90, "Bi": 79}, "debye_temperature_of_the_mean_frequency_K": 164, "widest_gap_cm-1": 7, "branch_groups": [{"branches": 18, "range_cm-1": [0, 77], "kinetic_energy_percent": {"Bi": 61, "Pr": 39}}, {"branches": 24, "range_cm-1": [84, 127], "kinetic_energy_percent": {"Pr": 71, "Bi": 29}}], "zero_point_energy_meV_per_atom": 15.9, "vibrational_free_energy_meV_per_atom": {"50 K": 14, "100 K": 5, "200 K": -28, "298 K": -73, "600 K": -256, "1000 K": -559}, "vibrational_entropy_J_per_K_mol_atoms": {"50 K": 10.0, "100 K": 23.2, "200 K": 39.2, "298 K": 48.9, "600 K": 66.2, "1000 K": 78.9}, "isochoric_heat_capacity_J_per_K_mol_atoms": {"50 K": 15.4, "100 K": 21.8, "200 K": 24.1, "298 K": 24.6, "600 K": 24.8, "1000 K": 24.9}, "isochoric_specific_heat_at_298_K_J_per_g_K": 0.144, "mean_on_site_force_constant_N_per_m": {"Pr": 74, "Bi": 89}, "rms_displacement_along_one_axis_at_298_K_Å": {"Pr": 0.102, "Bi": 0.098}, "rms_displacement_along_one_axis_at_0_K_Å": {"Pr": 0.039, "Bi": 0.035}}, "structure": {"cell": {"a": 9.72}, "sites": [["Pr", "16c", 0.0708, 0.0708, 0.0708], ["Bi", "12a", 0.375, 0, 0.25]], "relaxed_in": "r²SCAN+rVV10", "starting_structure": "a calculated one from the Materials Project"}, "ground_state": {"method": "r²SCAN+rVV10", "program": "our DFT code", "energy_above_hull_meV_per_atom": 23, "magnetic_order_without_4f_moments": "ferromagnetic"}, "notes_on_the_results": {"notes": ["The zone's boundary is listed only where a wave doubles the cell. The softest mode there has 53% of its kinetic energy on Bi and 47% on Pr, and moves the atoms mostly across the wavevector.", "The forces are those of its calculated ferromagnetic order at 0 K.", "The remaining notes are on the crystal's structure and ground state.", "DFT often gives a metal weak moments, outside its 4f shells, that the real one lacks, so this one's may not be real. In the real crystal, ordered 4f spins can induce such weak moments, and set their order."]}, "run_times": {"this_property": ["Our DFT code, r²SCAN+rVV10 single point, 18 runs (spin-polarised): from 62 s (14 atoms, 6×6×6 k-mesh) to 16 min (28 atoms, 108 k-points) on 16 vCPUs, summing to 3.1 h.", "phonopy, phonon spectrum and thermal properties from given force constants (14 atoms): 2 s on 4 vCPUs (AMD EPYC).", "phonopy, phonon density of states from given force constants (14 atoms): 2 s on 4 vCPUs (AMD EPYC).", "phonopy, phonon dispersion from given force constants (14 atoms): 2 s on 4 vCPUs (AMD EPYC).", "Together these used 49 vCPU-hours."]}}